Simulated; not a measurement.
{"formula": "Ca2VWO6", "space_group": "I4/m", "property": "magnetic ground state among collinear orders", "method": {"name": "r²SCAN+U (U = 1 eV on V and 3 eV on W)", "program": "dft", "known_error": "On oxides and halides with a U in our tests, it told rightly whether a magnet has a net moment or is an antiferromagnet in 158 of 184, missed measured ordered moments by 0.3 μB on average, and gave an order to 10 of 11 that really have none. Its competing phases and elements may have used any of our builds. Put on one zero, their energies agreed within 0.13 meV per atom in nine of ten, but about one magnetic run in fifty ended in another state."}, "notes": ["The moments are spins alone, and a site's is that within a sphere whose radius is about 0.4 of its atom's shortest bond. That holds only a third to three quarters of a 4d or 5d ion's spin.", "A label such as O2 counts that element's sites, in the structure's order.", "The values with spin–orbit coupling rest on a further run, with no atom moved and the spins started along c. All the others leave it out.", "The gap in r²SCAN+U may be too narrow, but a U on Mo or W can also open a gap in a crystal that is really a metal.", "The magnetic orders were compared without spin–orbit coupling, which is strong on W, and can change which is lowest."], "caution": "Some of these results are doubtful; see the notes after them.", "structure": {"cell": {"a": 5.451, "c": 7.818}, "sites": [["Ca", "4d", 0, 0.5, 0.25], ["V", "2a", 0, 0, 0], ["W", "2b", 0, 0, 0.5], ["O", "4e", 0, 0, 0.2572], ["O", "8h", 0.1869, 0.3097, 0]], "relaxed_in": "r²SCAN+U (U = 1 eV on V and 3 eV on W)", "starting_structure": "a calculated one from the Open Quantum Materials Database"}, "values": {"magnetic_order": "antiferromagnetic", "kind_of_order_is_decided_in_this_method": true, "net_moment_μB_per_formula_unit": 0.0, "site_moments_μB": {"V": [1.45, -1.45], "W": [0.42, -0.42], "O2": [0.03, -0.03]}, "with_spin_orbit": {"sizes_of_spin_moments_μB": {"V": 1.45, "W": 0.4}}, "without_it_on_the_same_k_points": {"sizes_of_spin_moments_μB": {"V": 1.45, "W": 0.42}}, "list_of_orders": [{"order": "the ground state's order (spins opposed in half of the V–W pairs at 3.85 Å and none at 3.91 Å)", "energy_meV_per_magnetic_atom": -7.2}, {"order": "spins opposed in none of the V–W pairs at 3.85 Å and all at 3.91 Å", "energy_meV_per_magnetic_atom": -6.2}, {"order": "parallel spins", "energy_meV_per_magnetic_atom": 0}, {"order": "spins opposed in half of the V–W pairs at 3.85 Å and all at 3.91 Å", "energy_meV_per_magnetic_atom": 7.7}, {"order": "V opposed to W (spins opposed in all of the V–W pairs at 3.85 Å and all at 3.91 Å)", "energy_meV_per_magnetic_atom": 59}]}, "ground_state": {"method": "r²SCAN+U", "program": "dft", "energy_above_hull_meV_per_atom": 37}, "notes_on_the_results": {"notes": ["By their coarse meshes of k-points, the list's energies can be several meV off.", "Another structure of this formula, one from the Materials Project in space group P2_1/c, lies 34 meV per atom below the crystal.", "The lowest calculated mixture of competing phases rests on the fitted energy of W, with which that metal's compounds are usually off by 0.1 eV for each of its atoms, and seldom by over 0.3. Alloys and other metal-rich compounds of W are left out in r²SCAN+U, and one of them might lower the mixture.", "Spins are opposed in half of the V–W pairs at 3.85 Å and in none at 3.91 Å. The spins form alternating (110) layers, 3.9 Å apart. The pairs that O bridges at over 140° are V–O–W at 3.85 Å (152°), half opposed; and V–O–W at 3.91 Å (180°), all parallel.", "This is the lowest state found from eight collinear starts. The list's distances and energies, per V or W atom, are from rougher runs with fewer k-points, on the structure relaxed from parallel spins. With the two compared states relaxed and with the full k-points, this state lies 7.7 meV per V or W atom below parallel spins. The list leaves out further states, from +7.7 up.", "The electrons with a U may settle in several states, and this is the lowest that a search found in this cell."]}}